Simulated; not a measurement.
{"formula": "K2Zn(NH2)4", "space_group": "P-1", "property": "Seebeck coefficient against doping and temperature", "of": {"carriers": "holes"}, "method": {"name": "Boltzmann equation at a constant relaxation time, on r²SCAN's bands with spin–orbit coupling", "program": "The DFT code and BoltzTraP2 26.3.1", "known_error": "In our only tests with gaps over 1 eV in r²SCAN, on three oxides and TiCoSb, whose gaps reach 2.2 eV, it fell short of all 14 measured coefficients, typically by a third."}, "notes": ["BoltzTraP2 interpolated the bands from 275 k-points that symmetry leaves distinct, and misses further points near the edges by about 1 meV.", "Each mass is that of one parabolic band with as many holes and the same conductivity or Seebeck coefficient.", "While one sign of carrier conducts, the coefficient depends on how the relaxation time changes with energy, and not on its length. The second set of values has scattering in proportion to the density of states, which in doped crystals missed measurements by more, nearly always falling short, and sometimes had the wrong sign.", "The highest power factor is sought among the dopings of 10¹⁷ to 10²¹ per cm³ that give the coefficient the carriers' own sign, and leave the Fermi level within 0.5 eV of the gap.", "Doping only moves the Fermi level in the static crystal's bands, which is crude at 10²¹ per cm³. Phonon drag and polarons are left out, and whether the crystal can be so doped or so heated isn't calculated.", "The remaining notes are on the crystal's structure and ground state.", "The gap in r²SCAN is typically 20 to 30% too narrow, by our tests."], "caution": "Some of these results are doubtful; see the notes after them.", "values": {"net_doping_per_cm3": [1e+18, 1e+19, 1e+20, 1e+21], "seebeck_coefficient_microvolt_per_K": {"300 K": [629, 431, 239, 79], "600 K": [719, 520, 323, 136], "900 K": [761, 563, 365, 170]}, "seebeck_coefficient_with_scattering_by_density_of_states_microvolt_per_K": {"300 K": [554, 357, 168, 15], "600 K": [656, 458, 261, 82], "900 K": [717, 519, 322, 136]}, "seebeck_coefficient_by_axis_microvolt_per_K": {"best conducting": {"300 K": [630, 432, 240, 77], "600 K": [716, 518, 321, 132], "900 K": [758, 560, 362, 167]}, "second": {"300 K": [628, 430, 239, 92], "600 K": [731, 532, 336, 154], "900 K": [774, 575, 378, 183]}, "third": {"300 K": [612, 414, 224, 88], "600 K": [725, 527, 331, 155], "900 K": [774, 575, 378, 186]}}, "conductivity_over_relaxation_time_1e18_per_ohm_m_s": {"300 K": [0.014, 0.14, 1.3, 8.9], "600 K": [0.0081, 0.081, 0.78, 6.1], "900 K": [0.0054, 0.054, 0.53, 4.5]}, "conductivity_over_relaxation_time_by_axis_1e18_per_ohm_m_s": {"best conducting": {"300 K": [0.035, 0.35, 3.3, 22], "600 K": [0.02, 0.2, 1.9, 15], "900 K": [0.013, 0.13, 1.3, 11]}, "second": {"300 K": [0.0057, 0.057, 0.54, 3.6], "600 K": [0.0035, 0.034, 0.34, 2.7], "900 K": [0.0025, 0.025, 0.24, 2.1]}, "third": {"300 K": [0.0019, 0.018, 0.17, 0.94], "600 K": [0.001, 0.01, 0.098, 0.76], "900 K": [0.00071, 0.0071, 0.07, 0.61]}}, "fermi_level_below_the_valence_band_top_eV": {"300 K": [-0.13, -0.07, 0.0, 0.09], "600 K": [-0.33, -0.21, -0.09, 0.05], "900 K": [-0.55, -0.37, -0.19, 0.0]}, "conductivity_mass_in_electron_masses": {"300 K": [2.0, 2.0, 2.1, 3.1], "600 K": [3.5, 3.5, 3.6, 4.6], "900 K": [5.2, 5.2, 5.3, 6.3]}, "seebeck_mass_in_electron_masses": {"300 K": [2.9, 2.9, 2.9, 2.8], "600 K": [2.9, 2.9, 2.8, 2.7], "900 K": [2.6, 2.6, 2.6, 2.5]}, "highest_power_factor_over_relaxation_time_1e10_W_per_m_K2_s": {"300 K": 8.9, "600 K": 13, "900 K": 13}, "doping_at_that_power_factor_per_cm3": {"300 K": 3e+20, "600 K": 5e+20, "900 K": 8e+20}, "seebeck_coefficient_at_that_power_factor_microvolt_per_K": {"300 K": 164, "600 K": 187, "900 K": 192}, "gap_of_these_bands_eV": 2.54}, "structure": {"cell": {"a": 6.688, "b": 7.427, "c": 7.888, "alpha": 72.67, "beta": 84.77, "gamma": 63.98}, "sites": [["K", "2i", 0.2036, 0.0639, 0.3203], ["K", "2i", 0.2499, 0.0026, 0.8654], ["Zn", "2i", 0.2845, 0.6003, 0.2306], ["N", "2i", 0.0744, 0.7262, 0.415], ["N", "2i", 0.0986, 0.694, 0.0024], ["N", "2i", 0.4601, 0.2812, 0.3323], ["N", "2i", 0.5039, 0.7343, 0.1812], ["H", "2i", 0.0311, 0.344, 0.5549], ["H", "2i", -0.0027, 0.6196, 0.0349], ["H", "2i", 0.1784, 0.6537, 0.5262], ["H", "2i", 0.2086, 0.6141, 0.9226], ["H", "2i", 0.3886, 0.3484, 0.7098], ["H", "2i", 0.3843, 0.7308, 0.6517], ["H", "2i", 0.4115, 0.2531, 0.4604], ["H", "2i", 0.3995, 0.317, 0.9179]], "relaxed_in": "r²SCAN", "starting_structure": "a calculated one from the Materials Project"}, "ground_state": {"method": "r²SCAN", "program": "dft", "energy_above_hull_meV_per_atom": 0, "magnetic_order": "none"}, "notes_on_the_results": {"notes": ["The bands have a gap of 2.54 eV, against a gap of 2.54 eV without spin–orbit coupling.", "Within 0.3 eV of their top, the valence bands have maxima at Γ (one valley) and at the zone-boundary point k = (0, 0, 0.5) (one valley, 0.15 eV lower). Here k is in the reciprocal axes of the conventional cell. Valleys with a barrier of under 15 meV between them count as one.", "The values without an axis are for grains of all orientations side by side. In so low a symmetry the axes are the conductivity's principal ones, which are found anew at each doping and temperature. It can conduct under 5% as well along the third as it does at best, so the coefficient there is of little use."]}, "run_times": {"this_property": ["r²SCAN+SOC single point with band energies, 3 runs (30 atoms, 36 k-points): from 32 s (bands at 61 k-points) to 57 s (bands at 167 k-points) on 16 vCPUs (AMD EPYC), summing to 2.1 min.", "BoltzTraP2, band interpolation and Boltzmann transport (30 atoms, 7 bands, 275 irreducible k-points): 4 s on 4 vCPUs (Intel Xeon).", "BoltzTraP2, band interpolation and search for valleys (30 atoms, 7 bands, 275 irreducible k-points): 3 s on 4 vCPUs (Intel Xeon).", "Together these used 34 vCPU-minutes."]}}